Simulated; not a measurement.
{"formula": "BaTaSe3", "space_group": "P6_3/mmc", "property": "electron–phonon coupling and superconductivity", "method": {"name": "An attempt at harmonic phonons and their coupling to the electrons by linear response in PBEsol, with spin–orbit coupling", "program": "dft", "known_error": "In our tests on 11 heavy superconductors it gave 0.4 to 3.4 times the measured transition temperatures, and typically 0.8 times."}, "notes": ["The second relaxation and the linear response have no dispersion forces.", "The second relaxation has no spin–orbit coupling.", "It's in PBEsol since the DFT code's linear response in r²SCAN doesn't take spin–orbit coupling."], "structure": {"cell": {"a": 7.178, "c": 5.85}, "sites": [["Ba", "2c", "1/3", "2/3", 0.25], ["Ta", "2a", 0, 0, 0], ["Se", "6h", 0.8265, 0.653, 0.25]], "relaxed_in": "r²SCAN+rVV10", "starting_structure": "a calculated one from the Materials Project"}, "values": {"electron_phonon_coupling_lambda": null, "superconducting_temperature_K": null}, "ground_state": {"method": "r²SCAN+rVV10", "program": "dft", "energy_above_hull_meV_per_atom": 0, "magnetic_order": "none"}, "notes_on_the_results": {"notes": ["No value is given. In PBEsol it has an imaginary harmonic phonon, of 2.5i meV at Γ. The crystal may distort, or be held by its atoms' own motion, or the functional may be wrong. A mode this small can also come from too few k-points. In that phonon, Se has 100% of the atoms' mean square displacement. That displacement is 100% in the plane of a and b. Of the mean square motion between Se and its nearest neighbours (Ta), nearly all is across the bonds. The run stops at the first phonon past about 2.5i meV, so any that it hadn't reached may be more strongly imaginary. For the linear response, the crystal was first relaxed again in PBEsol, where its volume is 3.3% smaller."]}, "run_times": {"this_property": ["PBEsol single point, 2 runs (10 atoms): 13 s (4×4×4 k-mesh) and 13 s (441 k-points) on 4 vCPUs (AMD EPYC).", "PBEsol relaxation (10 atoms, 189 k-points, 6 steps): 18 s on 4 vCPUs (AMD EPYC).", "PBEsol+SOC DFPT electron–phonon coupling with its ground state, Boltzmann resistivity and Eliashberg equations, stopped early after an imaginary phonon (10 atoms, 6×6×6 k-mesh, 2×2×2 q-mesh): 6.3 min on 60 vCPUs (AMD EPYC).", "Together these used 6.4 vCPU-hours."]}}